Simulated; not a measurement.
{"material": "amorphous SiO₂/largely crystalline HfO₂ with an oxide layer of 75% Yb and 25% Ta", "family": "dipole layers between amorphous silica and largely crystalline hafnia", "design": {"dopant": "Yb", "codopant": "Ta", "share": 25}, "added_cations_1e14_per_cm2": {"Ta": 1.81, "Yb": 5.44}, "method": "Learned potentials made this structure. NEP89 quenched the two films, and PET-MAD relaxed them, and then, with every mass set to 25 u, melted the middle of the stack at 5000 K, held it at 3200 K for 4.5 ps, cooled it to 1400 K in 9 ps and then to 100 K, and relaxed it. r²SCAN in VASP at 420 eV (PAW, Γ point, dipole correction) then relaxed it for up to 12 steps, towards 0.12 eV/Å. Atoms tagged 0 stayed where the potentials put them, and those tagged 2 moved as one body. A threshold shift is the vacuum step of a blank, which is the same stack with a layer of HfO₂, less this stack's. The learned potential is poor for open 4f shells, so it melted Lu in place of Yb, and only the DFT relaxation tells the two apart. There Yb is trivalent, with its 4f electrons held in the core, so their levels are left out of the gap. Our DFT code has no PAW file of Eu, Gd or Yb with 4f in the core, so VASP calculated these cells. The undoped ones are our DFT code's.", "check_against_measurements": "This method missed its check: for six elements, differences between mean shifts were 0.32 V off, where 0.25 was allowed and predicting no change gives 0.44. That supports a large change's direction, and not its size. The other quantities are unchecked. No measured shift was compared for Yb.", "limits": "There is no silicon channel, gate metal or fixed charge, and the layer was put at the interface by hand. The potentials have no explicit long-range electrostatics. PET-MAD's energies favour large dipoles more than r²SCAN's do, so it probably exaggerates differences between layers. The slab's free faces can set its gap. The melt's height is fixed by an assumed volume for each oxide, which the added thickness mostly repeats.", "note": "This is one small glass. Its step scatters from glass to glass by 0.6 to 1.2 V, depending on the layer, so only the mean of many is a prediction. A state's shares are of its weight inside VASP's PAW spheres, and another division would give other shares.", "zero_of_the_shifts": "The blank only adds HfO₂ to HfO₂, which should shift nothing, yet its vacuum step lies 0.26 ± 0.05 V from that of the stack with no layer, for an unknown cause. So the zero of these shifts is unsure by about that much, and those from the blank were mostly more negative than the measured ones.", "threshold_shift_of_all_cells_V": {"mean": 0.003, "standard_error": 0.075, "cells": 128, "mean_from_the_stack_with_no_layer": 0.268}, "r2SCAN": {"vacuum_step_hafnia_less_silica_eV": -2.808, "slab_gap_eV": 3.219, "highest_filled_state_shares": {"O": 0.98, "Si": 0.01, "Hf": 0.0, "Ta": 0.0, "Yb": 0.01}, "lowest_empty_state_shares": {"O": 0.14, "Si": 0.0, "Hf": 0.79, "Ta": 0.07, "Yb": 0.0}, "threshold_shift_V": 1.017, "largest_force_left_eV_per_angstrom": 0.801, "dopants": {"Ta": {"effective_coordination_number": 4.53, "oxygen_bond_angstrom": 1.916, "share_of_its_oxygens_on_Si": 0.0, "share_of_its_oxygens_on_Hf": 0.62}, "Yb": {"effective_coordination_number": 4.75, "oxygen_bond_angstrom": 2.16, "share_of_its_oxygens_on_Si": 0.57, "share_of_its_oxygens_on_Hf": 0.3}}, "Si_O_Si_bridges": 43, "oxygens_on_one_Si": 11, "O_O_bonds": 0}, "structure_from_the_learned_potentials": {"cell_angstrom": [10.5, 10.5, 29.0], "elements": "O O Si O Si O Si O O O O Si O Si O O Si O O O O O O Si O O O O Si O O O Si Si Si O O Si O O Si O Si O O Si Si O O Si O Si Si O Si Si O O O O O O O O O O O Si O O Si Si Hf O O Hf O Hf Hf O O O O O O Hf O Hf O O O O O Hf Hf O Hf Hf O O Hf Hf O O Hf Hf Hf O O Hf O Hf O O O O O O Hf Hf O O O Hf O Hf O O O O O O O O O O O O Hf O O O Hf Hf O Ta O O O O O Ta O O O Yb O Yb Yb Yb O Yb O O Yb O", "tags": "1110001100010010101011111100111101111010010011000101000010111001101101012222221122122222112122221221112112112121112222121212112111211111211211211111111111111111111111", "positions_angstrom": [[6.727, 2.665, 10.405], [3.611, 6.162, 9.482], [0.379, 6.059, 10.542], [10.055, 2.446, 8.858], [4.059, 4.326, 5.908], [10.076, 6.903, 7.7], [4.351, 7.089, 10.547], [0.186, 0.741, 12.42], [9.13, 8.247, 5.821], [6.52, 6.773, 7.663], [8.006, 0.011, 5.753], [2.498, 9.373, 11.098], [5.602, 4.932, 5.842], [1.937, 6.441, 5.6], [1.166, 7.14, 9.613], [5.473, 0.71, 6.49], [6.684, 5.767, 11.794], [7.048, 4.171, 7.895], [7.281, 7.229, 12.1], [9.766, 10.467, 7.606], [9.256, 0.379, 10.086], [5.534, 7.894, 9.787], [2.999, 9.854, 9.608], [3.095, 0.951, 9.367], [4.9, 4.005, 9.452], [9.593, 6.731, 11.219], [3.003, 5.303, 5.062], [2.064, 6.485, 7.225], [10.111, 10.24, 11.319], [6.818, 4.711, 13.0], [2.212, 3.888, 9.431], [5.015, 6.061, 11.738], [3.913, 1.186, 6.334], [8.492, 7.869, 11.226], [6.508, 3.965, 9.446], [8.092, 4.467, 16.298], [1.318, 5.789, 11.837], [9.46, 9.825, 6.116], [7.088, 5.234, 10.32], [7.665, 1.368, 7.948], [1.809, 9.397, 5.858], [8.087, 8.049, 9.662], [6.841, 5.403, 6.84], [6.835, 9.361, 7.866], [8.953, 9.23, 11.949], [0.76, 3.186, 9.874], [6.793, 7.977, 8.722], [0.389, 10.054, 5.332], [3.007, 0.001, 5.625], [5.518, 1.927, 11.301], [3.948, 2.685, 5.616], [3.512, 4.646, 8.956], [1.074, 7.456, 8.061], [0.328, 6.162, 5.295], [9.141, 1.09, 8.622], [9.542, 6.713, 6.173], [0.856, 3.246, 11.621], [3.537, 4.511, 7.389], [2.923, 10.379, 12.25], [6.284, 2.395, 15.225], [10.443, 4.689, 9.816], [3.166, 1.264, 7.78], [1.465, 8.93, 7.42], [6.223, 0.913, 12.327], [3.298, 7.971, 11.35], [2.218, 7.992, 5.096], [0.867, 9.273, 10.953], [5.58, 2.252, 16.658], [8.254, 5.712, 6.06], [1.76, 1.625, 10.056], [6.946, 0.243, 6.996], [1.024, 4.486, 12.766], [9.741, 8.868, 23.501], [2.738, 2.37, 21.932], [7.986, 4.774, 23.927], [7.99, 0.96, 22.412], [9.736, 2.372, 21.929], [4.488, 0.96, 22.415], [4.58, 5.135, 18.498], [9.48, 4.024, 18.742], [2.738, 7.618, 21.915], [0.989, 10.012, 23.933], [9.732, 1.089, 18.474], [7.992, 10.016, 23.933], [9.74, 5.091, 22.113], [6.24, 8.869, 23.505], [6.238, 10.345, 22.123], [0.991, 6.206, 22.395], [7.915, 6.566, 20.071], [4.68, 3.572, 17.04], [4.486, 10.016, 23.938], [0.864, 8.895, 19.928], [9.744, 7.618, 21.913], [2.74, 3.624, 23.513], [6.239, 3.627, 23.508], [7.987, 2.33, 23.884], [2.687, 2.415, 19.796], [9.738, 3.625, 23.511], [9.741, 10.345, 22.117], [8.059, 0.124, 16.447], [4.239, 9.9, 17.919], [8.089, 5.388, 17.946], [4.491, 2.328, 23.889], [1.046, 3.693, 20.285], [6.228, 7.913, 19.76], [0.99, 0.959, 22.411], [9.879, 2.469, 19.89], [0.974, 6.41, 20.293], [0.989, 7.57, 23.871], [9.654, 7.805, 19.739], [0.99, 4.768, 23.929], [0.901, 5.023, 18.775], [4.239, 3.754, 19.888], [6.96, 8.832, 14.997], [6.239, 5.092, 22.107], [7.992, 7.576, 23.866], [6.235, 2.371, 21.928], [2.741, 5.089, 22.115], [2.661, 7.708, 19.726], [7.99, 6.209, 22.393], [6.276, 9.378, 18.194], [4.491, 4.773, 23.929], [5.878, 6.67, 17.917], [2.739, 8.867, 23.503], [1.013, 1.14, 20.239], [7.918, 0.144, 18.538], [0.985, 2.325, 23.886], [4.601, 6.442, 20.214], [8.013, 9.144, 19.989], [5.249, 6.161, 15.007], [6.241, 7.622, 21.914], [2.473, 8.891, 18.046], [1.98, 3.42, 17.976], [2.777, 0.9, 18.404], [7.888, 1.556, 20.2], [9.945, 6.423, 18.225], [4.493, 7.575, 23.866], [4.373, 8.909, 19.759], [6.037, 2.626, 19.883], [2.739, 10.343, 22.119], [2.73, 6.067, 18.392], [4.542, 1.288, 20.258], [4.49, 6.208, 22.394], [0.953, 10.349, 18.424], [4.446, 1.379, 10.182], [5.92, 7.506, 16.022], [1.877, 1.837, 14.436], [10.237, 4.461, 13.713], [9.94, 9.107, 14.855], [8.744, 1.73, 14.253], [7.897, 7.162, 16.626], [8.689, 8.877, 16.112], [4.504, 0.998, 16.504], [6.451, 1.748, 18.013], [2.479, 4.263, 13.477], [6.99, 0.623, 14.212], [4.538, 2.886, 12.252], [2.416, 1.867, 12.394], [2.502, 2.0, 16.399], [8.353, 3.807, 14.348], [9.542, 9.085, 17.919], [4.522, 4.674, 13.435], [6.569, 4.358, 18.976], [4.487, 8.614, 16.358], [0.079, 0.708, 14.514], [0.995, 0.503, 16.536]]}, "structure_after_r2SCAN": {"cell_angstrom": [10.5, 10.5, 29.0], "elements": "O O Si O Si O Si O O O O Si O Si O O Si O O O O O O Si O O O O Si O O O Si Si Si O O Si O O Si O Si O O Si Si O O Si O Si Si O Si Si O O O O O O O O O O O Si O O Si Si Hf O O Hf O Hf Hf O O O O O O Hf O Hf O O O O O Hf Hf O Hf Hf O O Hf Hf O O Hf Hf Hf O O Hf O Hf O O O O O O Hf Hf O O O Hf O Hf O O O O O O O O O O O O Hf O O O Hf Hf O Ta O O O O O Ta O O O Yb O Yb Yb Yb O Yb O O Yb O", "tags": "1110001100010010101011111100111101111010010011000101000010111001101101012222221122122222112122221221112112112121112222121212112111211111211211211111111111111111111111", "positions_angstrom": [[6.694, 2.645, 10.383], [3.594, 6.176, 9.441], [0.363, 6.063, 10.543], [10.055, 2.446, 8.858], [4.059, 4.326, 5.908], [10.076, 6.903, 7.7], [4.317, 7.1, 10.514], [0.063, 0.755, 12.299], [9.13, 8.247, 5.821], [6.52, 6.773, 7.663], [8.006, 0.011, 5.753], [2.423, 9.337, 11.077], [5.602, 4.932, 5.842], [1.937, 6.441, 5.6], [1.162, 7.135, 9.621], [5.473, 0.71, 6.49], [6.58, 5.747, 11.764], [7.048, 4.171, 7.895], [7.249, 7.166, 12.122], [9.766, 10.467, 7.606], [9.173, 0.341, 10.05], [5.527, 7.902, 9.796], [2.896, 9.83, 9.592], [3.056, 0.921, 9.341], [4.872, 4.003, 9.466], [9.595, 6.726, 11.266], [3.003, 5.303, 5.062], [2.064, 6.485, 7.225], [10.018, 10.187, 11.252], [6.661, 4.666, 12.964], [2.177, 3.92, 9.442], [4.936, 6.041, 11.698], [3.913, 1.186, 6.334], [8.45, 7.818, 11.237], [6.483, 3.953, 9.428], [7.631, 4.438, 16.099], [1.281, 5.739, 11.858], [9.46, 9.825, 6.116], [7.056, 5.216, 10.319], [7.665, 1.368, 7.948], [1.809, 9.397, 5.858], [8.079, 7.994, 9.672], [6.841, 5.403, 6.84], [6.835, 9.361, 7.866], [8.875, 9.208, 11.935], [0.719, 3.219, 9.851], [6.793, 7.977, 8.722], [0.389, 10.054, 5.332], [3.007, 0.001, 5.625], [5.444, 1.873, 11.182], [3.948, 2.685, 5.616], [3.489, 4.649, 8.949], [1.074, 7.456, 8.061], [0.328, 6.162, 5.295], [9.141, 1.09, 8.622], [9.542, 6.713, 6.173], [0.724, 3.229, 11.587], [3.537, 4.511, 7.389], [2.834, 10.352, 12.233], [5.628, 2.378, 15.043], [10.402, 4.716, 9.792], [3.166, 1.264, 7.78], [1.465, 8.93, 7.42], [6.107, 0.814, 12.188], [3.259, 7.963, 11.336], [2.218, 7.992, 5.096], [0.789, 9.225, 10.951], [4.889, 2.192, 16.454], [8.254, 5.712, 6.06], [1.763, 1.644, 10.065], [6.946, 0.243, 6.996], [0.922, 4.425, 12.748], [8.976, 8.845, 23.266], [1.972, 2.347, 21.697], [7.221, 4.751, 23.693], [7.225, 0.937, 22.178], [8.97, 2.35, 21.694], [3.723, 0.937, 22.181], [3.838, 5.101, 18.292], [8.73, 3.992, 18.599], [1.973, 7.595, 21.681], [0.224, 9.989, 23.698], [8.988, 1.018, 18.298], [7.227, 9.994, 23.698], [8.974, 5.068, 21.878], [5.475, 8.846, 23.27], [5.473, 10.322, 21.888], [0.226, 6.183, 22.161], [7.173, 6.516, 19.866], [3.931, 3.477, 16.845], [3.721, 9.993, 23.703], [0.136, 8.842, 19.74], [8.979, 7.596, 21.678], [1.975, 3.601, 23.279], [5.474, 3.604, 23.274], [7.222, 2.308, 23.65], [1.945, 2.381, 19.587], [8.972, 3.602, 23.276], [8.976, 10.322, 21.882], [7.408, 0.039, 16.286], [3.492, 9.824, 17.673], [7.386, 5.325, 17.748], [3.726, 2.306, 23.654], [0.293, 3.638, 20.087], [5.478, 7.864, 19.531], [0.224, 0.936, 22.176], [9.13, 2.414, 19.672], [0.216, 6.366, 20.086], [0.224, 7.547, 23.636], [8.92, 7.759, 19.526], [0.224, 4.745, 23.694], [0.155, 4.973, 18.592], [3.501, 3.703, 19.65], [6.357, 8.784, 14.843], [5.474, 5.069, 21.873], [7.227, 7.553, 23.632], [5.469, 2.348, 21.694], [1.976, 5.066, 21.88], [1.902, 7.664, 19.496], [7.225, 6.186, 22.159], [5.526, 9.335, 17.973], [3.726, 4.75, 23.694], [5.116, 6.648, 17.747], [1.974, 8.844, 23.268], [0.272, 1.104, 20.026], [7.178, 0.09, 18.332], [0.22, 2.302, 23.651], [3.856, 6.381, 20.008], [7.263, 9.079, 19.754], [4.746, 6.093, 14.871], [5.476, 7.598, 21.68], [1.711, 8.843, 17.833], [1.247, 3.388, 17.817], [2.083, 0.848, 18.231], [7.136, 1.502, 19.998], [9.218, 6.37, 18.037], [3.728, 7.552, 23.632], [3.62, 8.833, 19.506], [5.285, 2.578, 19.655], [1.974, 10.32, 21.885], [1.983, 6.01, 18.215], [3.802, 1.263, 20.067], [3.725, 6.184, 22.159], [0.23, 10.312, 18.233], [4.474, 1.284, 10.033], [5.254, 7.517, 15.866], [1.352, 1.733, 14.365], [10.12, 4.418, 13.692], [9.385, 8.967, 14.762], [8.323, 1.688, 14.245], [7.194, 7.126, 16.552], [8.074, 8.779, 15.97], [3.844, 0.918, 16.318], [5.754, 1.702, 17.812], [2.351, 4.078, 13.472], [6.536, 0.615, 14.151], [4.414, 2.785, 12.122], [2.214, 1.802, 12.4], [1.892, 2.004, 16.272], [8.196, 3.816, 14.194], [8.887, 9.032, 17.766], [4.384, 4.51, 13.335], [5.812, 4.306, 18.717], [3.742, 8.56, 16.126], [-0.392, 0.532, 14.333], [0.326, 0.531, 16.402]]}, "run_times": ["melt and quench of 2 cells with the learned potential PET-MAD, 64 runs (166 atoms): 2,061 to 5,567 s each on 4 vCPUs (AMD EPYC, Intel Xeon).", "r²SCAN relaxation in VASP, 128 runs (166 atoms): 935 to 7,889 s each on 16 vCPUs (AMD EPYC, Intel Xeon).", "HSE06 single point in VASP, 4 runs (166 atoms): 1,552 to 1,945 s each on 16 vCPUs (AMD EPYC)."]}